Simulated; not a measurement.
{"formula": "Ba2Bi2O7", "space_group": "Imma", "property": "spin–orbit splittings at the band edges", "method": {"name": "r²SCAN with spin–orbit coupling", "program": "dft", "known_error": "In our tests on 11 semiconductors with no atom heavier than tellurium, r²SCAN's split-off energies were typically 5% under the measured ones (in Carrier and Wei, arXiv:cond-mat/0403409), while its gaps are usually too narrow, and its spin splittings have had only one test against measurement (Sakano et al., arXiv:1205.3005)."}, "notes": ["The bands, and so the gap, were made self-consistent with spin–orbit coupling, with no atom moved.", "The crystal has an inversion, which with time reversal keeps every level twofold, so no band's spins are split.", "Coordinates of k are in the reciprocal axes of the conventional cell.", "The remaining notes are on the crystal's structure and ground state.", "The ground state's two gaps alone don't show whether spin–orbit coupling has inverted the bands."], "structure": {"cell": {"a": 8.012, "b": 11.04, "c": 8.174}, "sites": [["Ba", "4a", 0, 0, 0], ["Ba", "4c", 0.25, 0.25, 0.25], ["Bi", "4b", 0, 0, 0.5], ["Bi", "4d", 0.25, 0.25, 0.75], ["O", "4e", 0, 0.25, 0.8511], ["O", "8h", 0, 0.0916, 0.2851], ["O", "16j", 0.204, 0.1192, 0.5674]], "relaxed_in": "r²SCAN", "starting_structure": "a guess, made by putting other elements into another crystal's structure, and relaxing or resizing it with learned potentials"}, "values": {"r²SCAN_gap_without_the_coupling_eV": 0.6, "r²SCAN_gap_with_the_coupling_eV": 0.63, "valence_top_at": "zone-boundary point k = (0.5, 0, 0.5)", "conduction_bottom_at": "Γ", "valence_spin_splitting_meV": 0, "valence_spin_splitting_coefficient_α_eV_Å": 0, "conduction_spin_splitting_meV": 0, "conduction_spin_splitting_coefficient_α_eV_Å": 0}, "ground_state": {"method": "r²SCAN", "program": "dft", "energy_above_hull_meV_per_atom": 0, "magnetic_order": "none"}, "notes_on_the_results": {"notes": ["Without the coupling, neither edge is a threefold level that lies clear of the other bands, so no split-off energy is given.", "The remaining notes are on the crystal's structure and ground state.", "At its size, the gap in r²SCAN is typically 20 to 40% too narrow, by our tests, and can be under half the real one."]}, "run_times": {"this_property": ["r²SCAN+SOC single point with band energies (22 atoms, 48 k-points, with a search for the band edges): 6.0 min on 16 vCPUs (AMD EPYC)."]}}